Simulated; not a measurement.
{"formula": "TbFeC2", "space_group": "Amm2", "property": "plasma frequency and Fermi velocity", "method": {"name": "r²SCAN", "program": "Our DFT code and BoltzTraP2 26.3.1", "known_error": "In our tests on 28 metals, its plasma frequencies missed the measured ones by 13% in the median and were mostly too high, most of all in the magnets Fe and FeSn, at 1.7 and 2.6 times the measured."}, "notes": ["BoltzTraP2 interpolated the bands from 468 irreducible k-points. The sums over the Fermi surface are at 300 K, without spin–orbit coupling. The plasma frequency is Drude's, unscreened. All electrons are taken to have one mean free path λ, which isn't calculated. Correlations that make electrons heavier are left out.", "These are the figures of the magnetic order that is given, and can change much with that order.", "The remaining notes are on the crystal's structure and ground state.", "Tb is calculated as trivalent, with its 4f electrons held in the core, so their moment and levels are left out. Its PAW file is pslibrary's, regenerated with an added f projector that was set by agreement with VASP.", "r²SCAN puts the magnetic metals Cr, Fe and Co too low in energy beside many of their compounds, so one that has been made can seem unstable, most of all where that element is among its competing phases.", "r²SCAN can give a metal moments that are too large, or that the real one lacks, and can choose the wrong order."], "caution": "Some of these results are doubtful; see the notes after them.", "structure": {"cell": {"a": 3.759, "b": 4.521, "c": 5.895}, "sites": [["Tb", "2a", 0, 0, 0], ["Fe", "2b", 0.5, 0, 0.4066], ["C", "4e", 0.5, 0.1561, 0.7166]], "relaxed_in": "r²SCAN", "starting_structure": "a calculated one from the Materials Project"}, "values": {"plasma_frequency_eV": 0.29, "rms_fermi_velocity_1e5_m_per_s": 1.47, "resistivity_times_mean_free_path_1e-16_ohm_m2": 949, "lowest_plasma_frequency_eV": 0.18, "highest_plasma_frequency_eV": 0.35, "resistivity_times_mean_free_path_along_best_axis_1e-16_ohm_m2": 726, "resistivity_times_mean_free_path_along_worst_axis_1e-16_ohm_m2": null}, "ground_state": {"method": "r²SCAN", "program": "our DFT code", "energy_above_hull_meV_per_atom": 15, "magnetic_order_without_4f_moments": "antiferromagnetic"}, "notes_on_the_results": {"notes": ["The plasma frequency is 0.35 eV along a, 0.32 along b and 0.18 along c, with a root mean square of 0.29. On their own k-mesh, these sums have 0.019 states per eV and atom at the Fermi level.", "The resistivity times λ is 726 × 10⁻¹⁶ Ω m² along a, 780 along b and 2000 along c, with a harmonic mean of 949. A product of over 999 isn't given as a value, since it is only rough, and the k-mesh's noise can make it far too low.", "A plasma frequency under 0.2 eV may be mostly the k-mesh's noise.", "In this method it has few carriers, whose number rests on a slight overlap of the bands, so these figures are only rough.", "The remaining notes are on the crystal's structure and ground state.", "In its magnetic order, a distortion shifts atoms by up to 0.03 Å, which is averaged out in the structure that is given."]}, "run_times": {"this_property": ["Our DFT code, r²SCAN single point with band energies, 5 runs (16 atoms, 1,152 k-points, spin-polarised): from 60 s (bands at 75 k-points) to 1.9 min (bands at 468 k-points) on 16 vCPUs (AMD EPYC), summing to 7.7 min.", "BoltzTraP2, band interpolation and Boltzmann transport, 3 runs (16 atoms, 8 bands): from 4 s (75 irreducible k-points) to 6 s (468 irreducible k-points) on 4 vCPUs (AMD EPYC), summing to 14 s.", "Together these used 2.1 vCPU-hours."]}}